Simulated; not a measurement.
{"material": "amorphous SiO₂/largely crystalline HfO₂ with an oxide layer of Pb", "family": "dipole layers between amorphous silica and largely crystalline hafnia", "design": {"dopant": "Pb", "codopant": null, "share": 50}, "added_cations_1e14_per_cm2": {"Pb": 7.26}, "method": "Learned potentials made this structure. NEP89 quenched the two films, and PET-MAD relaxed them, and then, with every mass set to 25 u, melted the middle of the stack at 5000 K, held it at 3200 K for 4.5 ps, cooled it to 1400 K in 9 ps and then to 100 K, and relaxed it. r²SCAN at 500 eV (PAW, Γ point, dipole correction) then relaxed it for up to 12 steps, towards 0.12 eV/Å. Atoms tagged 0 stayed where the potentials put them, and those tagged 2 moved as one body. The undoped stacks' and crystalline oxides' values were calculated beforehand in the DFT code, with the same PAW files. A threshold shift is the vacuum step of a blank, which is the same stack with a layer of HfO₂, less this stack's.", "check_against_measurements": "This method missed its check: for six elements, differences between mean shifts were 0.32 V off, where 0.25 was allowed and predicting no change gives 0.44. That supports a large change's direction, and not its size. The other quantities are unchecked. No measured shift was compared for Pb.", "limits": "There is no silicon channel, gate metal or fixed charge, and the layer was put at the interface by hand. The potentials have no explicit long-range electrostatics. PET-MAD's energies favour large dipoles more than r²SCAN's do, so it probably exaggerates differences between layers. The slab's free faces can set its gap. The melt's height is fixed by an assumed volume for each oxide, which the added thickness mostly repeats.", "note": "This is one small glass. Its step scatters from glass to glass by 0.6 to 1.2 V, depending on the layer, so only the mean of many is a prediction. A state's shares are as the DFT code divides it among the atoms, and another division would give other shares.", "zero_of_the_shifts": "The blank only adds HfO₂ to HfO₂, which should shift nothing, yet its vacuum step lies 0.26 ± 0.05 V from that of the stack with no layer, for an unknown cause. So the zero of these shifts is unsure by about that much, and those from the blank were mostly more negative than the measured ones.", "threshold_shift_of_all_cells_V": {"mean": -0.876, "standard_error": 0.071, "cells": 128, "mean_from_the_stack_with_no_layer": -0.611}, "r2SCAN": {"vacuum_step_hafnia_less_silica_eV": -0.269, "slab_gap_eV": 3.222, "highest_filled_state_shares": {"O": 0.84, "Si": 0.0, "Hf": 0.04, "Pb": 0.12}, "lowest_empty_state_shares": {"O": 0.41, "Si": 0.02, "Hf": 0.03, "Pb": 0.55}, "threshold_shift_V": -1.324, "largest_force_left_eV_per_angstrom": 0.111, "dopants": {"Pb": {"effective_coordination_number": 3.59, "oxygen_bond_angstrom": 2.364, "share_of_its_oxygens_on_Si": 0.24, "share_of_its_oxygens_on_Hf": 0.76}}, "Si_O_Si_bridges": 45, "oxygens_on_one_Si": 6, "O_O_bonds": 0}, "structure_from_the_learned_potentials": {"cell_angstrom": [10.5, 10.5, 30.0], "elements": "O O O Si O O Si O O Si Si Si O O Si Si O Si O Si O Si Si Si O O Si O Si O O O Si Si O O Si O O Si O O Si O O O O O O O O O O Si O Si Si O O Si O O O O O O O O Si O O O O O O O Hf Hf Hf Hf Hf Hf O Hf O Hf O O O O Hf O Hf O O O Hf O O Hf O O O O O O Hf Hf O O O O Hf Hf O O O O O O O O O O Hf O O O O O Hf Hf Hf Hf O Hf O Hf O O O O O Hf O Pb O Pb O Pb O O Pb Pb Pb Pb Pb O O O", "tags": "1001000010000011101111011111001000101000010000101111001100011000011101012112222121111112122211222211221111112121212121112122212122112222121212211111111111111111", "positions_angstrom": [[2.16, 9.833, 13.028], [1.394, 6.51, 7.579], [8.62, 4.161, 5.322], [0.278, 6.686, 11.222], [8.257, 10.079, 8.861], [5.277, 7.773, 5.793], [3.845, 8.242, 6.361], [9.301, 0.424, 6.76], [5.265, 8.135, 10.368], [4.896, 7.31, 9.072], [1.675, 0.043, 8.947], [8.517, 4.153, 8.45], [9.757, 8.275, 7.493], [2.667, 0.768, 7.91], [7.438, 0.772, 9.76], [7.327, 2.266, 12.208], [5.746, 2.747, 11.995], [6.628, 7.547, 6.647], [4.082, 6.073, 9.842], [3.035, 0.073, 11.931], [4.074, 2.306, 10.049], [7.131, 8.249, 15.305], [4.367, 3.67, 6.364], [5.831, 9.283, 11.296], [7.342, 1.53, 13.611], [10.134, 5.234, 11.583], [8.544, 4.957, 11.442], [9.867, 7.761, 12.1], [2.022, 5.938, 6.196], [6.277, 7.185, 8.214], [7.274, 9.821, 15.648], [3.202, 4.806, 6.23], [3.911, 0.792, 6.9], [8.727, 9.536, 7.411], [6.696, 2.212, 9.349], [3.847, 7.892, 7.965], [8.284, 7.694, 12.582], [3.892, 2.138, 5.942], [4.679, 3.568, 7.954], [0.535, 7.675, 8.3], [0.061, 2.708, 6.49], [8.136, 3.669, 12.296], [7.195, 4.681, 5.992], [7.486, 8.92, 6.58], [1.434, 8.998, 8.543], [0.747, 5.16, 5.48], [8.134, 1.311, 11.138], [3.81, 9.864, 6.119], [10.499, 7.082, 9.693], [6.139, 10.493, 10.31], [7.194, 8.805, 12.054], [3.309, 1.648, 12.351], [7.202, 4.192, 7.53], [10.064, 4.243, 6.141], [7.745, 6.243, 12.043], [3.421, 5.881, 11.34], [5.148, 2.332, 8.882], [7.341, 6.294, 5.931], [0.371, 0.977, 8.746], [4.171, 2.781, 11.576], [2.361, 0.027, 10.439], [2.702, 7.331, 5.607], [9.688, 4.899, 7.593], [8.979, 2.593, 8.566], [5.714, 4.137, 5.514], [1.879, 6.495, 11.431], [3.528, 4.269, 11.708], [8.2, 4.798, 9.876], [9.943, 1.676, 7.615], [4.16, 6.619, 12.573], [5.21, 1.019, 7.896], [4.532, 9.794, 12.161], [9.992, 0.906, 24.678], [8.273, 7.781, 14.197], [1.486, 4.342, 19.207], [1.242, 3.3, 22.662], [2.995, 4.717, 23.144], [1.242, 2.054, 24.25], [8.248, 7.299, 24.253], [10.39, 5.69, 19.185], [6.494, 4.718, 23.143], [8.233, 3.687, 20.404], [4.455, 10.009, 18.791], [8.342, 0.531, 20.338], [8.887, 0.428, 18.467], [2.774, 0.651, 18.769], [3.544, 4.026, 15.006], [8.254, 8.548, 22.671], [3.194, 1.868, 17.242], [1.244, 5.827, 22.863], [9.995, 9.963, 23.156], [1.246, 8.549, 22.67], [0.964, 2.931, 20.497], [8.566, 2.322, 16.276], [9.998, 8.595, 24.633], [2.994, 8.597, 24.626], [8.244, 2.052, 24.248], [2.992, 3.35, 24.619], [5.673, 5.183, 16.408], [4.311, 3.638, 16.832], [9.993, 3.348, 24.624], [4.743, 0.579, 22.86], [9.937, 9.902, 21.051], [8.209, 5.495, 19.224], [9.545, 3.555, 18.736], [6.863, 2.114, 20.183], [4.728, 8.983, 20.408], [3.195, 5.578, 19.406], [4.746, 5.831, 22.855], [10.056, 4.596, 21.064], [6.491, 3.348, 24.614], [3.286, 4.473, 21.08], [2.992, 9.965, 23.152], [7.154, 1.296, 15.534], [2.999, 6.154, 24.672], [6.577, 9.848, 20.938], [8.246, 0.575, 22.864], [0.802, 3.28, 16.237], [3.092, 5.481, 17.354], [0.526, 0.518, 16.435], [2.993, 0.909, 24.675], [6.45, 4.529, 21.074], [1.241, 0.577, 22.865], [4.741, 3.305, 22.66], [6.493, 9.966, 23.152], [9.543, 2.063, 20.831], [6.495, 6.155, 24.671], [3.236, 1.9, 20.307], [8.249, 3.3, 22.662], [8.246, 5.828, 22.86], [10.168, 2.092, 17.435], [4.925, 3.068, 20.577], [4.742, 2.055, 24.244], [4.747, 7.301, 24.25], [9.994, 6.153, 24.676], [9.995, 4.714, 23.148], [9.782, 7.531, 19.956], [1.245, 7.3, 24.254], [4.564, 7.145, 19.66], [6.496, 8.597, 24.624], [2.902, 9.593, 21.001], [4.745, 8.553, 22.668], [6.491, 0.908, 24.672], [0.986, 8.638, 20.471], [1.442, 9.489, 18.736], [2.047, 1.671, 15.18], [10.391, 6.112, 17.285], [4.946, 7.236, 17.068], [5.65, 7.85, 14.734], [3.331, 8.175, 13.996], [1.664, 6.814, 19.872], [0.952, 1.59, 19.049], [10.072, 9.222, 17.319], [7.663, 7.248, 20.598], [1.417, 5.346, 15.754], [8.122, 5.208, 16.857], [5.372, 5.027, 14.079], [4.661, 4.025, 18.872], [5.651, 2.339, 16.108], [7.364, 7.436, 16.697]]}, "structure_after_r2SCAN": {"cell_angstrom": [10.5, 10.5, 30.0], "elements": "O O O Si O O Si O O Si Si Si O O Si Si O Si O Si O Si Si Si O O Si O Si O O O Si Si O O Si O O Si O O Si O O O O O O O O O O Si O Si Si O O Si O O O O O O O O Si O O O O O O O Hf Hf Hf Hf Hf Hf O Hf O Hf O O O O Hf O Hf O O O Hf O O Hf O O O O O O Hf Hf O O O O Hf Hf O O O O O O O O O O Hf O O O O O Hf Hf Hf Hf O Hf O Hf O O O O O Hf O Pb O Pb O Pb O O Pb Pb Pb Pb Pb O O O", "tags": "1001000010000011101111011111001000101000010000101111001100011000011101012112222121111112122211222211221111112121212121112122212122112222121212211111111111111111", "positions_angstrom": [[2.186, 9.763, 13.01], [1.394, 6.51, 7.579], [8.62, 4.161, 5.322], [0.302, 6.674, 11.227], [8.257, 10.079, 8.861], [5.277, 7.773, 5.793], [3.845, 8.242, 6.361], [9.301, 0.424, 6.76], [5.252, 8.16, 10.35], [4.896, 7.31, 9.072], [1.675, 0.043, 8.947], [8.517, 4.153, 8.45], [9.757, 8.275, 7.493], [2.667, 0.768, 7.91], [7.438, 0.774, 9.772], [7.34, 2.267, 12.236], [5.756, 2.71, 12.012], [6.628, 7.547, 6.647], [4.103, 6.073, 9.858], [3.047, 0.047, 11.938], [4.09, 2.309, 10.058], [7.181, 8.228, 15.342], [4.367, 3.67, 6.364], [5.843, 9.284, 11.293], [7.388, 1.574, 13.66], [10.148, 5.22, 11.556], [8.553, 4.962, 11.437], [9.887, 7.745, 12.101], [2.022, 5.938, 6.196], [6.277, 7.185, 8.214], [7.304, 9.807, 15.661], [3.202, 4.806, 6.23], [3.911, 0.792, 6.9], [8.727, 9.536, 7.411], [6.7, 2.211, 9.338], [3.847, 7.892, 7.965], [8.302, 7.694, 12.582], [3.892, 2.138, 5.942], [4.679, 3.568, 7.954], [0.535, 7.675, 8.3], [0.061, 2.708, 6.49], [8.144, 3.673, 12.284], [7.195, 4.681, 5.992], [7.486, 8.92, 6.58], [1.434, 8.998, 8.543], [0.747, 5.16, 5.48], [8.132, 1.307, 11.152], [3.81, 9.864, 6.119], [10.523, 7.081, 9.696], [6.142, 10.489, 10.298], [7.21, 8.797, 12.033], [3.309, 1.628, 12.36], [7.202, 4.192, 7.53], [10.064, 4.243, 6.141], [7.763, 6.246, 12.042], [3.451, 5.87, 11.37], [5.148, 2.332, 8.882], [7.341, 6.294, 5.931], [0.371, 0.977, 8.746], [4.179, 2.76, 11.596], [2.369, 0.025, 10.435], [2.702, 7.331, 5.607], [9.688, 4.899, 7.593], [8.979, 2.593, 8.566], [5.714, 4.137, 5.514], [1.902, 6.477, 11.441], [3.554, 4.255, 11.726], [8.198, 4.802, 9.87], [9.943, 1.676, 7.615], [4.193, 6.6, 12.603], [5.21, 1.019, 7.896], [4.565, 9.805, 12.169], [10.152, 0.868, 24.852], [8.287, 7.787, 14.191], [1.618, 4.312, 19.39], [1.403, 3.261, 22.836], [3.155, 4.678, 23.318], [1.402, 2.015, 24.424], [8.408, 7.26, 24.427], [10.526, 5.665, 19.351], [6.654, 4.679, 23.317], [8.386, 3.651, 20.561], [4.609, 9.985, 18.974], [8.504, 0.497, 20.513], [9.041, 0.387, 18.643], [2.914, 0.616, 18.964], [3.641, 3.966, 15.181], [8.414, 8.509, 22.845], [3.374, 1.814, 17.419], [1.404, 5.788, 23.037], [10.155, 9.924, 23.33], [1.406, 8.51, 22.844], [1.143, 2.898, 20.684], [8.756, 2.193, 16.326], [10.158, 8.556, 24.807], [3.154, 8.558, 24.8], [8.404, 2.013, 24.422], [3.152, 3.311, 24.792], [5.785, 5.168, 16.535], [4.445, 3.592, 17.013], [10.153, 3.309, 24.798], [4.903, 0.54, 23.033], [10.096, 9.873, 21.223], [8.345, 5.48, 19.379], [9.629, 3.524, 18.843], [7.01, 2.082, 20.366], [4.882, 8.949, 20.579], [3.334, 5.546, 19.568], [4.906, 5.792, 23.029], [10.207, 4.555, 21.219], [6.651, 3.31, 24.788], [3.45, 4.457, 21.248], [3.152, 9.926, 23.326], [7.271, 1.286, 15.586], [3.159, 6.116, 24.846], [6.738, 9.81, 21.103], [8.406, 0.536, 23.038], [0.96, 3.228, 16.413], [3.22, 5.44, 17.514], [0.726, 0.467, 16.646], [3.153, 0.87, 24.848], [6.603, 4.503, 21.239], [1.402, 0.538, 23.039], [4.901, 3.266, 22.834], [6.653, 9.927, 23.326], [9.705, 2.042, 20.974], [6.655, 6.116, 24.845], [3.385, 1.879, 20.487], [8.41, 3.261, 22.836], [8.406, 5.789, 23.034], [10.292, 2.042, 17.601], [5.087, 3.05, 20.754], [4.902, 2.016, 24.418], [4.907, 7.262, 24.424], [10.154, 6.114, 24.85], [10.155, 4.676, 23.322], [9.919, 7.498, 20.144], [1.406, 7.261, 24.428], [4.696, 7.124, 19.817], [6.656, 8.558, 24.798], [3.054, 9.561, 21.17], [4.905, 8.514, 22.842], [6.651, 0.869, 24.846], [1.136, 8.595, 20.658], [1.582, 9.461, 18.932], [2.195, 1.63, 15.364], [10.526, 6.081, 17.442], [5.071, 7.21, 17.198], [5.683, 7.806, 14.818], [3.387, 8.134, 14.037], [1.808, 6.79, 20.02], [1.114, 1.592, 19.207], [10.226, 9.182, 17.502], [7.787, 7.204, 20.783], [1.552, 5.299, 15.92], [8.253, 5.193, 17.009], [5.429, 4.953, 14.233], [4.803, 3.99, 19.034], [5.831, 2.377, 16.231], [7.47, 7.422, 16.727]]}, "run_times": ["melt and quench of 2 cells with the learned potential PET-MAD, 64 runs (160 atoms): 1,930 to 5,071 s each on 4 vCPUs (AMD EPYC, Intel Xeon).", "r²SCAN relaxation, 128 runs (160 atoms): 90 to 915 s each on 16 vCPUs (AMD EPYC, Intel Xeon).", "HSE06 single point, 4 runs (160 atoms): 415 to 471 s each on 16 vCPUs (AMD EPYC)."]}